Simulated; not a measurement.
{"material": "amorphous SiO₂/largely crystalline HfO₂ with an oxide layer of 75% Sc and 25% Mo", "family": "dipole layers between amorphous silica and largely crystalline hafnia", "design": {"dopant": "Sc", "codopant": "Mo", "share": 25}, "added_cations_1e14_per_cm2": {"Mo": 1.81, "Sc": 5.44}, "method": "Learned potentials made this structure. NEP89 quenched the two films, and PET-MAD relaxed them, and then, with every mass set to 25 u, melted the middle of the stack at 5000 K, held it at 3200 K for 4.5 ps, cooled it to 1400 K in 9 ps and then to 100 K, and relaxed it. r²SCAN at 500 eV (PAW, Γ point, dipole correction) then relaxed it for up to 12 steps, towards 0.12 eV/Å. Atoms tagged 0 stayed where the potentials put them, and those tagged 2 moved as one body. The undoped stacks' and crystalline oxides' values were calculated beforehand in the DFT code, with the same PAW files. A threshold shift is the vacuum step of a blank, which is the same stack with a layer of HfO₂, less this stack's.", "check_against_measurements": "This method missed its check: for six elements, differences between mean shifts were 0.32 V off, where 0.25 was allowed and predicting no change gives 0.44. That supports a large change's direction, and not its size. The other quantities are unchecked. No measured shift was compared for Mo. Measured with Sc alone, in other stacks: −0.05 V for a whole film of its oxide, with fixed charge taken out (Adachi et al., ECS Transactions 11(4), 157, 2007).", "limits": "There is no silicon channel, gate metal or fixed charge, and the layer was put at the interface by hand. The potentials have no explicit long-range electrostatics. PET-MAD's energies favour large dipoles more than r²SCAN's do, so it probably exaggerates differences between layers. The slab's free faces can set its gap. The melt's height is fixed by an assumed volume for each oxide, which the added thickness mostly repeats.", "note": "This is one small glass. Its step scatters from glass to glass by 0.6 to 1.2 V, depending on the layer, so only the mean of many is a prediction. A state's shares are as the DFT code divides it among the atoms, and another division would give other shares.", "zero_of_the_shifts": "The blank only adds HfO₂ to HfO₂, which should shift nothing, yet its vacuum step lies 0.26 ± 0.05 V from that of the stack with no layer, for an unknown cause. So the zero of these shifts is unsure by about that much, and those from the blank were mostly more negative than the measured ones. This layer's mean shift is negative from the blank and positive from the stack with no layer, so the calculation doesn't show which way it moves a threshold.", "threshold_shift_of_all_cells_V": {"mean": -0.052, "standard_error": 0.078, "cells": 125, "mean_from_the_stack_with_no_layer": 0.204}, "r2SCAN": {"vacuum_step_hafnia_less_silica_eV": -1.573, "slab_gap_eV": 2.643, "highest_filled_state_shares": {"Si": 0.03, "O": 0.95, "Hf": 0.0, "Sc": 0.02, "Mo": 0.0}, "lowest_empty_state_shares": {"Si": 0.0, "O": 0.38, "Hf": 0.02, "Sc": 0.03, "Mo": 0.56}, "threshold_shift_V": 0.611, "largest_force_left_eV_per_angstrom": 0.079, "dopants": {"Mo": {"effective_coordination_number": 4.26, "oxygen_bond_angstrom": 1.812, "share_of_its_oxygens_on_Si": 0.11, "share_of_its_oxygens_on_Hf": 0.78}, "Sc": {"effective_coordination_number": 4.26, "oxygen_bond_angstrom": 2.052, "share_of_its_oxygens_on_Si": 0.5, "share_of_its_oxygens_on_Hf": 0.65}}, "Si_O_Si_bridges": 41, "oxygens_on_one_Si": 14, "O_O_bonds": 0}, "structure_from_the_learned_potentials": {"cell_angstrom": [10.5, 10.5, 29.0], "elements": "Si O Si O O Si Si O Si O O O O Si O Si O O O O Si O Si O O Si Si Si O O O O Si O O Si O O O Si O O O Si O Si O O O O O O O Si Si O O O O O O O Si Si Si O Si O O Si O O Hf Hf Hf Hf Hf O O O Hf Hf O Hf Hf O O O O O O Hf O O O O O O Hf Hf O Hf O O O O O O Hf O O O Hf O Hf O Hf Hf O O O O O Hf O Hf O O O O O Hf Hf O Hf Hf O O O O O O O O O O O O O O Sc O O O O O Mo O O Sc Sc Sc O O Sc Mo Sc", "tags": "11110010100100000000010111100001010100101010001010110011000111111111001122212222211122112112121211111212111212122212112122121212122112212111212211111111111111111111111", "positions_angstrom": [[6.997, 4.744, 9.015], [0.22, 3.225, 17.549], [2.273, 2.398, 15.339], [1.461, 8.742, 12.231], [0.617, 8.298, 5.638], [5.634, 7.336, 8.318], [4.545, 3.18, 10.593], [6.863, 6.361, 8.768], [9.334, 0.186, 11.202], [8.092, 10.269, 7.714], [0.619, 5.64, 5.774], [5.08, 8.033, 9.639], [3.835, 1.949, 5.148], [0.667, 4.243, 6.604], [4.625, 6.351, 7.492], [8.202, 0.136, 6.12], [4.425, 3.103, 7.389], [7.179, 9.641, 5.308], [0.771, 4.534, 8.202], [8.822, 2.155, 8.348], [4.677, 1.736, 8.227], [5.657, 4.044, 9.769], [8.435, 2.931, 6.981], [2.295, 9.694, 9.905], [6.477, 7.871, 11.962], [5.084, 7.705, 11.234], [4.019, 1.451, 12.925], [1.352, 7.004, 6.234], [7.817, 1.752, 5.997], [5.42, 7.312, 5.146], [9.778, 3.491, 6.281], [10.236, 9.854, 10.159], [3.579, 0.453, 5.79], [4.93, 2.433, 11.993], [2.006, 3.444, 6.171], [2.687, 9.586, 11.456], [9.753, 10.49, 5.639], [1.272, 7.04, 7.867], [4.024, 8.803, 11.799], [5.799, 8.831, 5.712], [3.092, 2.335, 13.921], [2.869, 7.014, 5.685], [2.724, 1.177, 16.357], [7.788, 0.97, 8.762], [6.238, 1.427, 8.551], [0.658, 9.84, 6.136], [8.127, 4.574, 10.144], [2.009, 0.063, 5.581], [9.996, 6.334, 9.689], [0.725, 9.852, 7.744], [8.025, 0.639, 10.332], [10.163, 1.424, 11.941], [3.978, 0.544, 7.368], [3.627, 3.347, 5.993], [2.934, 5.568, 11.416], [1.05, 1.496, 9.418], [5.976, 8.555, 7.305], [4.214, 4.76, 5.394], [7.401, 4.099, 7.504], [3.126, 3.95, 10.992], [8.922, 6.363, 12.091], [3.994, 1.968, 9.662], [9.346, 5.4, 10.881], [0.906, 5.981, 9.017], [6.47, 0.385, 14.492], [4.42, 6.218, 11.376], [0.968, 10.396, 9.239], [10.47, 4.247, 11.192], [4.566, 9.791, 5.23], [4.319, 6.324, 5.89], [2.885, 0.609, 12.069], [2.055, 6.095, 10.159], [6.827, 4.385, 22.322], [9.414, 2.632, 23.421], [4.164, 9.634, 23.413], [9.957, 6.978, 16.283], [9.416, 9.632, 23.418], [8.267, 0.885, 23.846], [5.418, 6.133, 21.838], [2.696, 6.134, 22.033], [1.58, 4.385, 22.324], [2.635, 7.553, 18.344], [1.061, 9.82, 14.727], [7.069, 2.745, 19.388], [9.413, 6.131, 23.42], [5.458, 4.388, 23.797], [7.69, 9.816, 18.562], [0.837, 6.528, 17.829], [0.208, 7.887, 23.787], [4.364, 7.992, 19.351], [5.791, 5.479, 17.851], [1.58, 7.885, 22.317], [2.354, 9.247, 17.287], [8.266, 4.385, 23.848], [8.973, 9.831, 12.528], [0.207, 4.38, 23.794], [6.678, 7.779, 20.217], [6.489, 0.964, 20.198], [0.096, 6.27, 19.753], [0.696, 0.141, 16.693], [5.602, 8.76, 17.186], [6.829, 7.88, 22.318], [5.13, 6.091, 14.801], [2.693, 2.637, 22.037], [4.329, 0.258, 18.823], [2.985, 8.036, 14.386], [5.011, 0.48, 13.747], [0.169, 2.627, 21.838], [3.804, 1.88, 19.889], [7.948, 6.131, 22.027], [9.827, 7.908, 14.437], [5.414, 2.643, 21.837], [6.83, 0.885, 22.319], [2.693, 9.636, 22.025], [7.807, 9.465, 16.551], [5.456, 0.886, 23.786], [3.806, 4.353, 17.78], [5.876, 9.486, 19.518], [8.267, 7.878, 23.846], [0.978, 4.412, 20.208], [7.943, 2.636, 22.032], [3.017, 7.888, 23.844], [2.605, 2.957, 18.74], [4.164, 2.636, 23.423], [9.315, 7.718, 19.899], [1.578, 0.884, 22.319], [9.919, 8.85, 17.252], [3.017, 0.883, 23.844], [7.103, 9.348, 14.525], [0.166, 9.636, 21.833], [5.458, 7.885, 23.79], [5.79, 6.849, 16.422], [0.586, 2.524, 19.568], [3.016, 4.388, 23.854], [4.165, 6.135, 23.423], [5.442, 6.203, 19.774], [5.416, 9.63, 21.83], [0.705, 1.939, 15.158], [6.663, 4.493, 20.236], [3.568, 5.51, 19.349], [0.173, 6.13, 21.84], [9.053, 2.794, 19.444], [0.207, 0.88, 23.792], [7.94, 9.632, 22.036], [9.023, 5.354, 18.545], [7.823, 7.39, 16.351], [1.563, 7.675, 20.084], [9.248, 0.292, 15.867], [2.781, 3.869, 15.943], [5.082, 2.954, 18.64], [1.001, 2.662, 10.962], [1.938, 1.112, 20.286], [2.368, 5.685, 12.906], [9.293, 4.986, 15.933], [1.191, 6.661, 15.194], [3.575, 6.372, 16.871], [1.281, 8.227, 14.011], [7.577, 1.418, 13.94], [7.604, 3.071, 17.36], [8.149, 7.989, 12.943], [3.134, 5.866, 14.797], [4.199, 10.34, 16.87], [6.128, 0.516, 16.104], [0.14, 0.639, 18.512], [9.476, 0.986, 13.98], [9.139, 4.002, 17.417], [9.575, 9.479, 19.371]]}, "structure_after_r2SCAN": {"cell_angstrom": [10.5, 10.5, 29.0], "elements": "Si O Si O O Si Si O Si O O O O Si O Si O O O O Si O Si O O Si Si Si O O O O Si O O Si O O O Si O O O Si O Si O O O O O O O Si Si O O O O O O O Si Si Si O Si O O Si O O Hf Hf Hf Hf Hf O O O Hf Hf O Hf Hf O O O O O O Hf O O O O O O Hf Hf O Hf O O O O O O Hf O O O Hf O Hf O Hf Hf O O O O O Hf O Hf O O O O O Hf Hf O Hf Hf O O O O O O O O O O O O O O Sc O O O O O Mo O O Sc Sc Sc O O Sc Mo Sc", "tags": "11110010100100000000010111100001010100101010001010110011000111111111001122212222211122112112121211111212111212122212112122121212122112212111212211111111111111111111111", "positions_angstrom": [[6.996, 4.742, 9.009], [0.109, 3.032, 17.357], [2.151, 2.305, 15.197], [1.453, 8.689, 12.143], [0.617, 8.298, 5.638], [5.634, 7.336, 8.318], [4.55, 3.175, 10.584], [6.863, 6.361, 8.768], [9.34, 0.164, 11.162], [8.092, 10.269, 7.714], [0.619, 5.64, 5.774], [5.04, 8.017, 9.626], [3.835, 1.949, 5.148], [0.667, 4.243, 6.604], [4.625, 6.351, 7.492], [8.202, 0.136, 6.12], [4.425, 3.103, 7.389], [7.179, 9.641, 5.308], [0.771, 4.534, 8.202], [8.822, 2.155, 8.348], [4.677, 1.736, 8.227], [5.656, 4.045, 9.766], [8.435, 2.931, 6.981], [2.326, 9.656, 9.852], [6.469, 7.831, 11.905], [5.061, 7.678, 11.214], [3.978, 1.428, 12.859], [1.352, 7.004, 6.234], [7.817, 1.752, 5.997], [5.42, 7.312, 5.146], [9.778, 3.491, 6.281], [10.262, 9.848, 10.134], [3.579, 0.453, 5.79], [4.933, 2.415, 11.979], [2.006, 3.444, 6.171], [2.683, 9.542, 11.409], [9.753, 10.49, 5.639], [1.272, 7.04, 7.867], [4.021, 8.781, 11.798], [5.799, 8.831, 5.712], [3.004, 2.323, 13.798], [2.869, 7.014, 5.685], [2.611, 1.061, 16.181], [7.788, 0.97, 8.762], [6.238, 1.427, 8.551], [0.658, 9.84, 6.136], [8.131, 4.549, 10.124], [2.009, 0.063, 5.581], [9.993, 6.327, 9.683], [0.725, 9.852, 7.744], [8.018, 0.61, 10.319], [10.145, 1.412, 11.89], [3.978, 0.544, 7.368], [3.627, 3.347, 5.993], [2.916, 5.552, 11.368], [1.097, 1.484, 9.411], [5.976, 8.555, 7.305], [4.214, 4.76, 5.394], [7.401, 4.099, 7.504], [3.129, 3.935, 10.986], [8.911, 6.314, 12.071], [3.998, 1.961, 9.662], [9.35, 5.371, 10.857], [0.898, 5.977, 9.001], [6.41, 0.341, 14.43], [4.401, 6.196, 11.372], [0.998, 10.388, 9.225], [10.488, 4.237, 11.167], [4.566, 9.791, 5.23], [4.319, 6.324, 5.89], [2.865, 0.575, 11.999], [2.074, 6.084, 10.106], [6.651, 4.214, 22.126], [9.239, 2.46, 23.224], [3.988, 9.463, 23.217], [9.861, 6.787, 16.134], [9.241, 9.46, 23.222], [8.092, 0.714, 23.65], [5.242, 5.961, 21.641], [2.521, 5.962, 21.837], [1.405, 4.213, 22.128], [2.509, 7.415, 18.174], [0.965, 9.743, 14.582], [6.937, 2.584, 19.177], [9.238, 5.959, 23.224], [5.282, 4.216, 23.601], [7.603, 9.639, 18.411], [0.742, 6.351, 17.663], [0.032, 7.715, 23.59], [4.233, 7.835, 19.161], [5.665, 5.33, 17.671], [1.405, 7.714, 22.121], [2.252, 9.112, 17.12], [8.091, 4.213, 23.652], [8.972, 9.802, 12.48], [0.032, 4.209, 23.598], [6.53, 7.621, 20.024], [6.341, 0.804, 19.994], [-0.05, 6.087, 19.56], [0.616, -0.027, 16.567], [5.497, 8.63, 17.027], [6.654, 7.708, 22.122], [5.015, 5.986, 14.633], [2.518, 2.465, 21.84], [4.203, 0.108, 18.611], [2.89, 7.979, 14.372], [4.92, 0.456, 13.738], [-0.006, 2.455, 21.642], [3.677, 1.703, 19.694], [7.772, 5.959, 21.83], [9.756, 7.823, 14.338], [5.239, 2.471, 21.641], [6.655, 0.713, 22.122], [2.518, 9.464, 21.829], [7.76, 9.318, 16.406], [5.281, 0.715, 23.589], [3.689, 4.204, 17.622], [5.755, 9.324, 19.286], [8.092, 7.706, 23.65], [0.849, 4.244, 20.025], [7.767, 2.465, 21.836], [2.842, 7.717, 23.648], [2.48, 2.802, 18.569], [3.989, 2.465, 23.227], [9.161, 7.522, 19.742], [1.402, 0.713, 22.123], [9.83, 8.676, 17.116], [2.841, 0.712, 23.648], [7.025, 9.298, 14.408], [-0.01, 9.464, 21.637], [5.282, 7.714, 23.593], [5.687, 6.716, 16.253], [0.461, 2.363, 19.357], [2.841, 4.216, 23.658], [3.99, 5.964, 23.226], [5.316, 6.045, 19.588], [5.241, 9.459, 21.634], [0.598, 1.874, 14.97], [6.522, 4.32, 20.043], [3.436, 5.362, 19.177], [-0.003, 5.958, 21.644], [8.925, 2.675, 19.222], [0.032, 0.708, 23.596], [7.764, 9.46, 21.84], [8.908, 5.218, 18.336], [7.72, 7.244, 16.164], [1.397, 7.529, 19.897], [9.184, 0.162, 15.756], [2.641, 3.766, 15.821], [4.952, 2.797, 18.451], [1.01, 2.642, 10.956], [1.815, 0.944, 20.094], [2.266, 5.701, 12.816], [9.201, 4.81, 15.744], [1.096, 6.549, 15.075], [3.477, 6.259, 16.72], [1.207, 8.135, 13.906], [7.506, 1.376, 13.883], [7.466, 2.936, 17.17], [8.136, 7.953, 12.881], [3.03, 5.759, 14.697], [4.099, 10.196, 16.659], [6.08, 0.414, 16.044], [0.02, 0.466, 18.368], [9.416, 0.942, 13.902], [9.023, 3.832, 17.233], [9.486, 9.277, 19.226]]}, "run_times": ["melt and quench of 2 cells with the learned potential PET-MAD, 64 runs (167 atoms): 2,486 to 5,265 s each on 4 vCPUs (AMD EPYC, Intel Xeon).", "r²SCAN relaxation, 127 runs (167 atoms): 100 to 968 s each on 16 vCPUs (AMD EPYC, Intel Xeon).", "HSE06 single point, 4 runs (167 atoms): 435 to 449 s each on 16 vCPUs (AMD EPYC)."]}